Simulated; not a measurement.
{"formula": "Y2Mg3Ag2", "space_group": "C2/m", "property": "surface energy and work function", "of": {"face": "(0 1 0)", "termination": "Y2Mg3Ag2, with Y2Mg3Ag2 at 2.32 Å beneath it as cut"}, "method": {"name": "r²SCAN on a slab", "program": "dft", "known_error": "In our r²SCAN tests, work functions were 0.2 eV too low on average and up to 0.7 (37 faces of 16 crystals), and five elements' mean surface energies within 21% of measurement; compounds' are untested."}, "notes": ["The surface stress is rough: in our test on one face of a metal, it went from 0.8 to 1.9 N/m with the mesh and the thickness.", "The cut breaks 17.0 Y–Mg (3.42 to 3.47 Å), 11.4 Mg–Ag (2.88 to 2.98 Å), 5.7 Y–Ag (3.12 Å) and 2.8 Mg–Mg (3.24 Å) bonds per nm², for the two new faces together.", "The slab is bare and stoichiometric. A learned potential (PET-OMat) chose its cut and starting positions, from which r²SCAN relaxed it. A reconstruction may have been missed, and no other thickness was tried."], "values": {"surface_energy_J_per_m2": 1.09, "work_function_eV": 3.58, "tensile_surface_stress_averaged_over_directions_N_per_m": 0.1, "outer_atoms_move_out_from_slab_middle_A": {"Y": -0.2, "Mg": {"least": -0.08, "greatest": 0.04}, "Ag": -0.13}}, "structure": {"cell": {"a": 10.185, "b": 4.632, "c": 7.475, "beta": 112.27}, "sites": [["Y", "4i", 0.363, 0, 0.2176], ["Mg", "2a", 0, 0, 0], ["Mg", "4i", 0.1298, 0, 0.4383], ["Ag", "4i", 0.3461, 0, 0.7982]], "relaxed_in": "r²SCAN", "starting_structure": "a calculated one from the Alexandria database", "slab": {"atoms": 35, "thickness_A": 11.6, "surface_cell": {"a": 7.47, "b": 10.1, "gamma": 111.0}}}, "ground_state": {"method": "r²SCAN", "program": "dft", "energy_above_hull_meV_per_atom": 11, "magnetic_order": "none"}, "run_times": {"this_property": ["The learned potential PET-OMat, first guess at the structure, which DFT may not use (7 atoms): 7 s on 4 vCPUs (AMD EPYC).", "The learned potential PET-OMat, screening and relaxations of candidate slabs, 3 runs (at most 112 atoms): from 24 s (1 face) to 2.8 min (14 faces) on 16 vCPUs, summing to 4.0 min.", "r²SCAN relaxation in a fixed cell, 3 runs (cell with vacuum): from 17 s (14 atoms, 64 k-points, 4 steps) to 33 s (28 atoms, 25 k-points, 5 steps) on 16 vCPUs (AMD EPYC), summing to 79 s.", "r²SCAN single point, 6 runs: from 16 s (7 atoms, 1,344 k-points) to 2.0 min (28 atoms, 56 k-points, cell with vacuum) on 16 vCPUs, summing to 4.5 min.", "Together these used 2.6 vCPU-hours.", "These runs were for 3 cuts of its faces together."]}}